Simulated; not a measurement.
{"formula": "C3H4N6O2", "space_group": "P2_1/c", "property": "orbital make-up of the electronic states", "method": {"name": "r²SCAN+rVV10, with Löwdin's projections of the states", "program": "our DFT code", "known_error": "In our tests on 61 crystals, our DFT code and VASP agreed within 0.05 eV on a centre and 1 point on a share nine times in ten, but another choice of orbitals often changes a share by 10 to 60% of itself, and typically moves a centre by 0.1 eV, or by 0.3 for an early metal's d and 0.7 for a metal's p."}, "notes": ["Our DFT code projects the states on free atoms' orbitals, made orthogonal by Löwdin's method, and our own script averages over energy, so counts and shares are approximate.", "A shell's centre is the mean energy of the middle 80% of its filled states, over all its element's atoms, and its marks are the means around their 10% and 90% points. Its count includes its share of the bonds, so a formally empty shell has one too.", "Energies are from the valence-band top, and states are counted down to −12 eV. A shell may have gaps between its marks, so its centre is a mean and needn't be a level. Weight in a distant band can pull a mark far out, and the centre too.", "The shares of the highest filled and the lowest empty state are means over any states that are degenerate with them. Those within 0.3 eV can differ, since a flatter band nearby can outweigh that state.", "The rest of the states lies in shells that aren't named, such as most elements' outer s, or in no orbital, as between the atoms.", "The remaining notes are on the crystal's structure and ground state.", "In a crystal of molecules, the gap in r²SCAN+rVV10 was typically 35 to 45% narrower than by G₀W₀ in our tests."], "caution": "Some of these results are doubtful; see the notes after them.", "values": {"filled_shells": {"C 2p": {"electrons_per_atom": 2.6, "centre_eV": -5.48, "lower_mark_eV": -9.8, "upper_mark_eV": -2.2}, "H 1s": {"electrons_per_atom": 0.7, "centre_eV": -5.3, "lower_mark_eV": -10.3, "upper_mark_eV": -1.7}, "O 2p": {"electrons_per_atom": 4.4, "centre_eV": -3.25, "lower_mark_eV": -8.3, "upper_mark_eV": -1.0}, "N 2p": {"electrons_per_atom": 2.9, "centre_eV": -4.75, "lower_mark_eV": -9.9, "upper_mark_eV": -0.9}}, "shares_within_0.3_eV_of_the_valence_band_top_percent": {"N 2p": 64, "O 2p": 14, "C 2p": 12, "H 1s": 8, "the rest": 2}, "shares_within_0.3_eV_of_the_conduction_band_bottom_percent": {"N 2p": 50, "O 2p": 42, "C 2p": 4, "H 1s": 1, "the rest": 3}, "shares_of_the_highest_filled_state_percent": {"N 2p": 63, "O 2p": 15, "C 2p": 13, "H 1s": 7, "the rest": 2}, "shares_of_the_lowest_empty_state_percent": {"N 2p": 52, "O 2p": 39, "C 2p": 4, "H 1s": 2, "the rest": 3}}, "structure": {"cell": {"a": 6.085, "b": 8.734, "c": 10.895, "beta": 98.51}, "sites": [["C", "4e", 0.0111, 0.1671, 0.4254], ["C", "4e", 0.3103, 0.6826, 0.5754], ["C", "4e", 0.3586, 0.687, 0.1728], ["H", "4e", 0.3182, 0.5697, 0.6177], ["H", "4e", 0.4193, 0.6881, 0.5048], ["H", "4e", 0.4193, 0.7299, 0.2652], ["H", "4e", 0.4757, 0.6036, 0.1453], ["O", "4e", 0.076, 0.575, 0.7857], ["O", "4e", 0.2606, 0.0514, 0.8169], ["N", "4e", 0.0818, 0.717, 0.5217], ["N", "4e", 0.0662, 0.1611, 0.0695], ["N", "4e", 0.1061, 0.013, 0.7376], ["N", "4e", 0.1393, 0.6126, 0.1705], ["N", "4e", 0.2154, 0.1441, 0.4809], ["N", "4e", 0.2428, 0.2555, 0.5704]], "relaxed_in": "r²SCAN+rVV10", "starting_structure": "a measured one from the Crystallography Open Database"}, "ground_state": {"method": "r²SCAN+rVV10", "program": "our DFT code", "energy_above_hull_meV_per_atom": 554, "magnetic_order": "none"}, "notes_on_the_results": {"notes": ["What a shell has below the lowest energy that is counted, as in the 2s bands of N, O and F, is left out, so its count can be short. That limit may run through a band here, so the marks and centres of H 1s may depend on it.", "The remaining notes are on the crystal's structure and ground state.", "Its volume ends 7% smaller and its cell's c ends 6% shorter than in the measured structure from which it began. The calculation leaves out thermal and zero-point expansion."]}, "run_times": {"this_property": ["Our DFT code, r²SCAN+rVV10 single point with density of states (60 atoms, 36 k-points, 378-point k-mesh for the density of states): 55 s on 16 vCPUs (AMD EPYC)."]}}